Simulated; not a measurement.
{"formula": "Y4MgS7", "space_group": "Cm", "property": "orbital make-up of the electronic states", "method": {"name": "r²SCAN, with Löwdin's projections of the states", "program": "our DFT code", "known_error": "In our tests on 61 crystals, our DFT code and VASP agreed within 0.05 eV on a centre and 1 point on a share nine times in ten, but another choice of orbitals often changes a share by 10 to 60% of itself, and typically moves a centre by 0.1 eV, or by 0.3 for an early metal's d and 0.7 for a metal's p."}, "notes": ["Our DFT code projects the states on free atoms' orbitals, made orthogonal by Löwdin's method, and our own script averages over energy, so counts and shares are approximate.", "A shell's centre is the mean energy of the middle 80% of its filled states, over all its element's atoms, and its marks are the means around their 10% and 90% points. Its count includes its share of the bonds, so a formally empty shell has one too.", "Energies are from the valence-band top, and states are counted down to −17 eV. A shell may have gaps between its marks, so its centre is a mean and needn't be a level. Weight in a distant band can pull a mark far out, and the centre too.", "The shares of the highest filled and the lowest empty state are means over any states that are degenerate with them. Those within 0.3 eV can differ, since a flatter band nearby can outweigh that state.", "The rest of the states lies in shells that aren't named, such as most elements' outer s, or in no orbital, as between the atoms. Most metals' empty p shells aren't projected on, so their neighbours' counts and shares take in part of that weight.", "The d shell of Y is wide enough to take in part of the neighbours' states, so its weight in the filled states can be too high.", "The remaining notes are on the crystal's structure and ground state.", "The gap in r²SCAN is typically 20 to 30% too narrow, by our tests."], "values": {"filled_shells": {"Y 4d": {"electrons_per_atom": 1.7, "centre_eV": null, "lower_mark_eV": null, "upper_mark_eV": -1.3}, "S 3p": {"electrons_per_atom": 4.9, "centre_eV": -2.22, "lower_mark_eV": -3.8, "upper_mark_eV": -0.9}}, "shares_within_0.3_eV_of_the_valence_band_top_percent": {"S 3p": 94, "Y 4d": 4, "the rest": 2}, "shares_within_0.3_eV_of_the_conduction_band_bottom_percent": {"Y 4d": 81, "S 3p": 12, "the rest": 7}, "shares_of_the_highest_filled_state_percent": {"S 3p": 96, "Y 4d": 2, "the rest": 2}, "shares_of_the_lowest_empty_state_percent": {"Y 4d": 81, "S 3p": 11, "the rest": 7}}, "structure": {"cell": {"a": 12.589, "b": 3.804, "c": 11.485, "beta": 105.22}, "sites": [["Y", "2a", 0, 0, 0], ["Y", "2a", 0.1176, 0, 0.4375], ["Y", "2a", 0.307, 0, 0.2018], ["Y", "2a", 0.6929, 0, 0.7961], ["Mg", "2a", 0.89, 0, 0.5844], ["S", "2a", 0.0378, 0, 0.7831], ["S", "2a", 0.2718, 0, 0.6515], ["S", "2a", 0.3394, 0, 0.953], ["S", "2a", 0.5048, 0, 0.516], ["S", "2a", 0.6602, 0, 0.0577], ["S", "2a", 0.7479, 0, 0.366], ["S", "2a", 0.9636, 0, 0.2211]], "relaxed_in": "r²SCAN", "starting_structure": "a calculated one from the Materials Project"}, "ground_state": {"method": "r²SCAN", "program": "our DFT code", "energy_above_hull_meV_per_atom": 24, "magnetic_order": "none"}, "notes_on_the_results": {"notes": ["Part of Y 4d lies far down, among the s bands, which pull its lower mark down to −11.9 eV, and can pull its centre too, which comes out at −3.59 eV, so neither is given as a value."]}, "run_times": {"this_property": ["Our DFT code, r²SCAN single point with density of states (12 atoms, 147 k-points, 1,125-point k-mesh for the density of states): 58 s on 16 vCPUs (AMD EPYC)."]}}